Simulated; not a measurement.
{"property": "XPS core-level shifts at a defect", "host": "zircon, ZrSiO₄", "formula": "ZrSiO4", "space_group": "I4_1/amd", "defect": "a vacancy of Zr", "symbol": "v_Zr(-2)", "charge": -2, "series": ["Core-level shifts of the host's atoms around native defects in zircon, ZrSiO₄"], "method": "Every value is calculated by DFT, and not measured, in the plane-wave PAW program VASP 6.6.1. The cell has 180 sites, on a lattice from r²SCAN in our DFT code, with one mean-value k-point, a cutoff of 410 eV and the PAW files O, Si_GW and Zr_sv. The start is the lowest state of this charge in an earlier search of many sites, shapes and spins, in r²SCAN and HSE06. Its relaxation is in the meta-GGA r²SCAN, as a closed shell. That state's bonds, charges and core levels are used to choose at most three atoms, within 5.5 Å of the defect. On that structure, r²SCAN, the screened hybrid HSE06 and the GGA PBEsol give each one's binding energy as the difference of two total energies (ΔSCF), without and with a whole core hole. Its electron leaves the cell, the valence electrons relax, and the atoms and the other core electrons are held. The hole has no spin, and there is no spin–orbit coupling. Such an energy holds a constant of the PAW file, so only its shift is given, from a reference in the same supercell. Our own code aligns each cell with the perfect one by its far atoms' core levels, and takes out the potential of a charged defect's images, as Kumagai and Oba's point charges (Phys. Rev. B 89, 195205) in the crystal's calculated static permittivity. Bader charges are from critic2, with the smooth valence density summed in the whole density's basins, so they can differ from all-electron ones. The warm-ups start from neutral atoms' density, which in a charged cell draws a harmless warning from VASP's mixer (BRMIX).", "definitions": "A positive shift is to a higher binding energy. It's that between two peaks of one sample, with one Fermi level, in the limit of few defects. A defect that moves the Fermi level also moves all the peaks together, which isn't counted. A charged defect's own potential is counted, with no screening by free carriers or by a nearby defect of the other sign. The initial-state part is from the Kohn–Sham core level in the ground state, and the screening part is the rest, which is negative where the electrons screen the hole better than at the reference. The final state is the one that an SCF with a closed shell reached, and there are no satellites, widths or intensities. Few atoms lie beside a dilute defect, so a shift doesn't show that its peak could be seen. A small v is a vacancy.", "lab_check": "This method missed its lab check, whose mark was a mean miss of 25%. On 36 shifts of a host's atom with one or two known bonds changed, r²SCAN's mean miss was 0.63 eV, or 56% of the measured shifts' mean size (59% in HSE06 and 52% in PBEsol). Of the 34 that were measured at 0.3 eV or more, it gave 33 the right sign and 1 almost no shift, but it gave the smaller shift of Si–H in silicon the wrong sign. All are lines of O, C, Si, Ge or As, so no metal's line was checked, and none was measured at a lone defect in a bulk crystal. They are of the same bond at a surface, at an interface or in a film, where its strain, screening and charge differ. Our shift was too large in 13 of the 14 where our defect was charged (mostly O–H), and too small in 15 of the 22 where it was neutral. On 6 shifts between two forms of a guest, mostly in heavily doped or implanted samples, r²SCAN's mean miss was 2.55 eV (89%), with every sign right. Most of that miss is from two shifts in SiO₂ between forms of opposite charge, which it made about 2.5 times too large.", "known_error": "In our tests in r²SCAN, a cell about twice as large moved 35 shifts at 16 charged defects by a mean 0.02 eV (1.5% of their mean size) and at most 0.08, and 12 shifts at 6 neutral ones by a mean 0.04 eV (6%) and at most 0.15, at a deep defect in silicon. A cutoff of 600 eV with harder PAW files for the light elements moved 20 shifts by a mean 0.01 eV (0.7%). Like atoms' core levels in the perfect cells differ by up to 0.04 eV, and mostly by under 0.01, so a shift of under 0.1 eV means little. Searching 61 defects again, with three times the random moves, found a lower state at 7 of their 183 stable charges (4%).", "lines": [{"line": "O 1s", "atom": "O1", "which": "the O whose bonds the defect changes most, or one of several such, which is on or near a site of its own, 1.9 Å from the nearest part of the defect", "neighbours_in_r²SCAN": "1 O at 1.49 Å and 1 Si at 1.70 Å", "Bader_charge_in_r²SCAN_e": -0.79, "against": "the line of O in the perfect crystal", "note": "With the hole the lowest empty level lies only 0.11 eV in r²SCAN and 0.04 eV in PBEsol above the highest filled one, at this k-point. So some charge may have fallen towards that hole, or another final state may lie close by, and this shift is less sure.", "shift_eV": {"r²SCAN": 1.47, "HSE06": 1.74, "PBEsol": 1.29}, "agreement_between_methods": "The three methods agree on the sign. They span 0.45 eV, or 30% of their mean size.", "parts_in_r²SCAN_eV": {"initial_state": 1.6, "screening": -0.13}, "alignment_and_images_included_in_r²SCAN_eV": -0.68, "reference_sites_in_r²SCAN": [{"neighbours": "1 Si at 1.62 Å and 2 Zr at 2.13 to 2.28 Å", "Bader_charge_e": -1.48}]}, {"line": "Zr 3d", "atom": "Zr16", "which": "the Zr whose bonds the defect changes most, or one of several such, which is on or near a site of its own, 3.6 Å from the nearest part of the defect", "neighbours_in_r²SCAN": "7 O at 1.96 to 2.24 Å", "Bader_charge_in_r²SCAN_e": 2.72, "against": "the line of Zr in the perfect crystal", "shift_eV": {"r²SCAN": -0.69, "HSE06": -0.7, "PBEsol": -0.66}, "agreement_between_methods": "The three methods agree on the sign. They span 0.04 eV, or 6% of their mean size.", "parts_in_r²SCAN_eV": {"initial_state": -0.77, "screening": 0.08}, "alignment_and_images_included_in_r²SCAN_eV": -0.66, "reference_sites_in_r²SCAN": [{"neighbours": "8 O at 2.13 to 2.28 Å", "Bader_charge_e": 2.75}]}, {"line": "O 1s", "atom": "O5", "which": "of the O at and around the defect, the one with the largest initial-state shift, which is on or near a site of its own, 2.3 Å from the nearest part of the defect", "neighbours_in_r²SCAN": "1 O at 1.49 Å, 1 Si at 1.71 Å and 1 Zr at 2.38 Å", "Bader_charge_in_r²SCAN_e": -0.85, "against": "the line of O in the perfect crystal", "note": "With the hole the lowest empty level lies only 0.12 eV in r²SCAN and 0.07 eV in PBEsol above the highest filled one, at this k-point, and the far atoms feel only part of the charge that they do of a hole in the perfect crystal (75% in PBEsol). So some charge may have fallen towards that hole, or another final state may lie close by, and this shift is less sure.", "shift_eV": {"r²SCAN": 1.88, "HSE06": 2.09, "PBEsol": 1.73}, "agreement_between_methods": "The three methods agree on the sign. They span 0.36 eV, or 19% of their mean size.", "parts_in_r²SCAN_eV": {"initial_state": 2.05, "screening": -0.17}, "alignment_and_images_included_in_r²SCAN_eV": -0.68, "reference_sites_in_r²SCAN": [{"neighbours": "1 Si at 1.62 Å and 2 Zr at 2.13 to 2.28 Å", "Bader_charge_e": -1.48}]}], "structure_in_r²SCAN": {"shape": "An 8-fold site of Zr is empty. Of the host's other atoms, these have drawn together: O–O from 2.85 to 1.49 Å.", "largest_force_eV_per_Å": 0.03, "triplet_above_the_closed_shell_at_this_structure_and_k_point_eV": 3.23, "nearest_and_most_shifted_atoms": {"columns": "atom, x, y and z (Å from the defect's middle), Bader charge (e), and initial-state shift (eV; O 1s, Si 2p and Zr 3d) from its own site in the perfect crystal, or for one of the defect's own atoms from its reference", "rows": ["O1 -0.391 -1.558 0.994 -0.79 +1.60", "O2 -0.029 2.169 0.408 -1.45 -1.85", "O3 -2.210 0.014 -0.332 -1.42 -1.57", "O4 2.218 -0.014 -0.376 -1.44 -1.87", "O5 -1.056 -0.608 1.926 -0.85 +2.05", "O6 0.001 -1.342 -2.034 -1.43 -1.21", "O7 -0.001 1.329 -2.140 -1.45 -1.63", "O8 1.459 0.041 2.195 -1.46 -1.42", "Si9 0.006 -0.027 -2.951 +3.19 -0.99", "Si10 0.151 -0.089 3.025 +3.18 -0.35", "Zr11 -0.004 3.165 -1.413 +2.73 -1.10", "Si12 -0.090 -3.101 1.637 +3.17 -0.20", "Zr13 3.281 0.006 1.408 +2.73 -1.11", "Zr14 -3.298 -0.024 1.400 +2.72 -0.46", "Si15 -3.321 0.006 -1.477 +3.17 -0.82", "Zr16 -0.003 -3.261 -1.615 +2.72 -0.77"]}, "primitive_cell_Å": ["3.3114 3.3114 2.9940", "-3.3114 -3.3114 2.9940", "3.3114 -3.3114 -2.9940"], "supercell_matrix": [[-3, -2, -2], [2, 0, -1], [0, -1, 2]], "nearest_image_Å": 13.8}, "run_times": ["r²SCAN relaxation in VASP, with core levels and a triplet's single point (179 atoms): 1,835 s on 16 vCPUs (AMD EPYC).", "r²SCAN relaxation of the perfect cell in VASP, with core levels (180 atoms): 726 s on 16 vCPUs (AMD EPYC).", "r²SCAN single point in VASP, and its Bader charges in critic2, 2 runs (179 to 180 atoms): 317 to 447 s each on 16 vCPUs (AMD EPYC, Intel Xeon).", "r²SCAN single points without a core hole and with each, in VASP, from a semilocal warm-up, 3 runs (179 to 180 atoms): 768 to 1,933 s each on 16 vCPUs (AMD EPYC).", "HSE06 single point without a core hole, in VASP, from a semilocal warm-up, 2 runs (179 to 180 atoms): 1,585 to 1,742 s each on 16 vCPUs (AMD EPYC, Intel Xeon).", "HSE06 single point with a core hole, in VASP, from a semilocal warm-up, 5 runs (179 to 180 atoms): 1,510 to 2,015 s each on 16 vCPUs (AMD EPYC, Intel Xeon).", "PBEsol single points without a core hole and with each, in VASP, from a semilocal warm-up, 3 runs (179 to 180 atoms): 422 to 731 s each on 16 vCPUs (AMD EPYC, Intel Xeon).", "PBEsol single point without a core hole, in VASP, from a semilocal warm-up (180 atoms): 254 s on 16 vCPUs (AMD EPYC)."]}